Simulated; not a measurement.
{"material": "amorphous As₈Se₉₂", "family": "infrared chalcogenide glasses", "design": {"base": "Se", "second": "As", "second_percent": 8, "third": null, "third_percent": 0, "fourth": null, "fourth_percent": 0}, "nominal_atomic_percent": {"As": 8.0, "Se": 92.0}, "method": "One cell of this glass, which learned potentials quenched from the melt and DFT then relaxed. One cell's values scatter about the glass's. The melts were cooled under a load, which was chosen to bring six trial glasses near their measured densities. So fast a quench leaves more disorder than a real glass has, and the composition may really crystallise or unmix. VASP then calculated the cells in r²SCAN+rVV10 at one k-point, without spin. A cell counts as relaxed if no force is over 0.15 eV/Å. A learned potential proposes how the ions follow a strain or a field, and directions in which it slides are pinned. That can leave one cell's modulus a fifth too high. The moduli are Voigt's averages, an upper bound. Neighbours are counted within 0.4 Å of the sum of their covalent radii but not across four-membered rings, and their means are over the atoms. The mean bond length averages each kind of bond's median. The formation energy is from the elements' crystals and molecules, whose runs had their own cutoff and k-meshes, with no correction. The electrons' responses are plain r²SCAN's. The spectrum is of independent electrons on a finer mesh, with the empty bands raised by HSE06's shift. Tauc's line is fitted where α is 100,000 to 400,000 per cm. The index is at 1550 nm, from that spectrum alone. The index leaves out the defects' absorption, below the Tauc gap or under 0.25 eV in r²SCAN. A nearly gapless cell's index can be a fifth from the others'.", "check_against_measurements": {"summary": "Against measurements on chalcogenide films and glasses, this method's mean error, and its root-mean-square error in a change, were: density 3% low and 4% (32 cases, and 1 with no value); Young's modulus 14% low and 20% (32 cases); index 7% high and 11% (18 cases); dielectric constant κ 4% high and 24% (8 cases, and 2 with no value); Tauc gap 22% low and 29% (27 cases). Over amorphous materials of all sorts, they were 1% high and 2% for 50 bond lengths, and 1% high and 13% for 53 coordination numbers. Between like materials the Tauc gap did no better than predicting no change. There were too few cases to judge dielectric constant κ. No formation energy or thermal conductivity was compared.", "properties": {"density": {"bar": "met", "least_change_taken_as_resolved": "10%"}, "Young's modulus": {"bar": "missed, with an error in a change of 20%, against a bar of 13% and 44% for predicting no change", "least_change_taken_as_resolved": "22%"}, "refractive index": {"bar": "missed, with an error in a change of 11%, against a bar of 3.5% and 22% for predicting no change", "least_change_taken_as_resolved": "13%"}, "mean bond length": {"bar": "missed, with an error in a change of 2.7% among films, against a bar of 2% and 22% for predicting no change", "least_change_taken_as_resolved": "4%"}, "mean coordination number": {"bar": "missed, with an error in a change of 13% (15% among films), against a bar of 10% and 69% for predicting no change", "least_change_taken_as_resolved": "17%"}}, "failed": {"Tauc gap, between like materials": "an error in a change of 29%, against a bar of 9% and 24% for predicting no change"}}, "atoms_in_the_cell": {"As": 8, "Se": 92}, "density_g_per_cm3": 4.156, "youngs_modulus_gpa": 8.838, "mean_coordination": 2.08, "mean_bond_length_angstrom": 2.374, "formation_energy_ev_per_atom": 0.067, "static_dielectric_constant": 8.372, "refractive_index": 2.623, "tauc_gap_ev": 1.513, "bulk_modulus_gpa": 9.322, "shear_modulus_gpa": 3.293, "electronic_dielectric_constant": 6.721, "hse06_gap_between_levels_at_gamma_ev": 1.896, "failures": [], "structure_from_the_learned_potential": {"cubic_cell_side_angstrom": 14.518, "positions_angstrom": {"As": [[8.581, 4.938, 3.26], [7.321, 11.127, 12.625], [1.883, 9.937, 4.716], [13.011, 9.909, 11.308], [11.412, 4.244, 3.809], [9.37, 8.7, 10.499], [7.788, 11.177, 2.623], [11.416, 3.16, 9.156]], "Se": [[2.527, 1.325, 9.948], [7.265, 14.009, 10.007], [0.686, 14.463, 9.406], [6.594, 7.678, 1.985], [8.63, 2.924, 7.291], [13.172, 11.243, 4.261], [12.054, 8.949, 6.938], [5.276, 5.052, 6.77], [3.892, 12.831, 13.136], [11.008, 9.624, 2.454], [11.717, 11.705, 12.253], [5.779, 11.871, 1.49], [14.266, 6.848, 9.309], [3.881, 2.33, 4.962], [11.522, 0.085, 3.902], [7.442, 2.899, 3.81], [7.835, 14.458, 7.734], [2.341, 5.45, 13.548], [4.394, 0.888, 3.245], [3.138, 3.654, 0.405], [6.627, 10.168, 4.532], [2.134, 0.527, 2.505], [1.821, 12.776, 14.162], [12.06, 7.475, 8.742], [2.246, 3.928, 2.529], [5.387, 6.527, 0.267], [13.811, 3.118, 9.566], [6.569, 6.187, 3.736], [5.71, 10.772, 9.214], [12.077, 6.295, 2.655], [13.289, 13.278, 3.134], [8.96, 12.139, 14.104], [1.21, 11.217, 10.895], [7.751, 14.168, 14.165], [9.044, 1.919, 5.193], [0.106, 9.126, 12.895], [12.874, 12.731, 14.15], [10.684, 7.833, 3.91], [6.268, 4.362, 0.623], [4.323, 12.147, 5.442], [2.364, 9.304, 10.164], [11.468, 5.108, 6.063], [13.602, 3.2, 4.069], [3.691, 9.063, 3.361], [8.594, 8.25, 6.955], [2.58, 13.683, 6.04], [1.658, 12.426, 8.835], [11.579, 0.178, 7.564], [5.662, 2.774, 9.681], [2.395, 6.28, 5.332], [7.225, 5.51, 11.742], [0.741, 8.035, 1.55], [0.799, 4.516, 12.117], [5.02, 7.332, 7.198], [0.713, 7.922, 5.416], [0.128, 4.843, 8.194], [6.918, 7.783, 8.524], [8.257, 10.449, 6.234], [9.658, 14.303, 2.481], [12.38, 11.125, 7.791], [3.766, 0.92, 6.922], [2.099, 12.778, 1.998], [8.783, 5.085, 10.138], [5.851, 10.201, 14.38], [10.644, 4.028, 11.268], [13.768, 9.512, 0.573], [9.085, 1.182, 12.96], [11.284, 0.864, 9.805], [9.731, 9.066, 0.529], [12.81, 0.438, 13.456], [9.921, 10.872, 10.068], [14.01, 4.523, 0.947], [14.208, 11.653, 6.369], [4.46, 0.609, 13.071], [10.934, 7.318, 14.01], [9.765, 13.209, 7.367], [9.173, 5.12, 6.566], [11.476, 7.886, 11.794], [5.176, 13.041, 9.661], [13.202, 4.718, 13.332], [3.099, 6.15, 3.111], [10.918, 1.544, 14.385], [7.921, 8.811, 12.459], [2.761, 9.252, 1.221], [8.016, 13.242, 3.817], [4.034, 3.993, 8.458], [2.516, 1.63, 12.296], [5.82, 3.544, 11.849], [4.581, 9.569, 10.89], [13.53, 2.331, 1.899], [3.452, 10.257, 6.516], [8.559, 4.815, 0.838]]}}, "structure_relaxed_by_dft": {"cubic_cell_side_angstrom": 14.648, "positions_angstrom": {"As": [[8.647, 5.048, 3.203], [7.399, 11.255, 12.854], [1.933, 9.975, 4.906], [13.064, 9.996, 11.425], [11.467, 4.312, 3.772], [9.445, 8.807, 10.641], [7.825, 11.222, 2.693], [11.534, 3.079, 9.169]], "Se": [[2.539, 1.44, 10.109], [7.445, 14.125, 10.141], [0.754, 14.631, 9.584], [6.551, 7.757, 2.05], [8.709, 2.957, 7.207], [13.281, 11.214, 4.316], [12.093, 8.868, 7.005], [5.449, 5.071, 6.697], [3.977, 12.98, 13.252], [11.085, 9.767, 2.45], [11.78, 11.814, 12.32], [5.799, 11.93, 1.551], [14.29, 6.859, 9.472], [4.128, 2.233, 5.049], [11.701, 14.637, 3.925], [7.571, 2.941, 3.746], [7.952, 14.592, 7.847], [2.364, 5.487, 13.769], [4.483, 0.734, 3.358], [3.173, 3.681, 0.48], [6.651, 10.348, 4.661], [2.25, 0.563, 2.449], [1.91, 12.899, 14.286], [12.087, 7.424, 8.845], [2.189, 3.903, 2.557], [5.549, 6.666, 0.157], [13.917, 3.151, 9.656], [6.472, 6.056, 3.616], [5.734, 10.967, 9.338], [12.0, 6.416, 2.606], [13.438, 13.245, 3.193], [9.026, 12.244, 14.353], [1.259, 11.403, 10.977], [7.891, 14.314, 14.295], [9.157, 1.93, 5.115], [0.066, 9.344, 13.027], [12.98, 12.818, 14.245], [10.668, 7.994, 3.895], [6.397, 4.482, 0.479], [4.18, 12.289, 5.538], [2.437, 9.468, 10.353], [11.455, 5.222, 6.033], [13.702, 3.352, 4.023], [3.686, 9.053, 3.515], [8.598, 8.359, 7.046], [2.436, 13.845, 6.051], [1.745, 12.623, 8.943], [11.761, 0.005, 7.781], [5.976, 2.813, 9.7], [2.367, 6.284, 5.397], [7.417, 5.563, 11.824], [0.702, 8.122, 1.562], [0.905, 4.559, 12.257], [5.012, 7.337, 7.151], [0.715, 7.939, 5.52], [0.052, 4.887, 8.288], [6.836, 7.904, 8.534], [8.305, 10.558, 6.344], [9.82, 14.38, 2.524], [12.414, 11.076, 7.834], [3.641, 0.898, 7.031], [2.12, 12.915, 1.995], [8.871, 5.23, 10.111], [5.854, 10.284, 14.558], [10.762, 4.162, 11.176], [13.88, 9.618, 0.615], [9.25, 1.082, 12.991], [11.44, 0.815, 9.971], [9.776, 9.169, 0.55], [12.964, 0.401, 13.562], [10.04, 10.946, 10.116], [13.994, 4.679, 0.901], [14.262, 11.611, 6.458], [4.569, 0.629, 13.162], [11.023, 7.451, 14.189], [9.846, 13.292, 7.483], [9.161, 5.18, 6.525], [11.53, 7.998, 11.946], [5.311, 13.254, 9.869], [13.374, 4.786, 13.363], [3.048, 6.113, 3.159], [11.068, 1.516, 14.439], [7.956, 8.934, 12.575], [2.708, 9.465, 1.44], [8.18, 13.299, 3.852], [4.312, 3.87, 8.358], [2.629, 1.709, 12.455], [5.933, 3.614, 11.847], [4.659, 9.768, 11.055], [13.59, 2.445, 1.882], [3.477, 10.39, 6.734], [8.687, 4.902, 0.763]]}}, "run_times": ["melt and quench on a learned NEP in LAMMPS, and an anneal on PET-MAD-S 1.6, 6 runs (100 atoms): 980 to 1,199 s each on 4 vCPUs (AMD EPYC, Intel Xeon).", "r²SCAN+rVV10 relaxation in VASP, 6 runs (100 atoms): 389 to 2,600 s each on 16 vCPUs (AMD EPYC, Intel Xeon).", "r²SCAN response to a field in VASP, 4 runs (100 atoms): 1,420 to 2,636 s each on 16 vCPUs (AMD EPYC, Intel Xeon).", "r²SCAN+rVV10 force constants in VASP, 4 runs (100 atoms): 351 to 512 s each on 16 vCPUs (AMD EPYC).", "r²SCAN+rVV10 elastic constants in VASP, 6 runs (100 atoms): 729 to 1,267 s each on 16 vCPUs (AMD EPYC).", "HSE06 levels in VASP, 4 runs (100 atoms): 146 to 219 s each on 16 vCPUs (AMD EPYC).", "r²SCAN optical spectrum in VASP, 4 runs (100 atoms): 452 to 950 s each on 16 vCPUs (AMD EPYC, Intel Xeon)."]}